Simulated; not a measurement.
{"molecule": "MoO(NH2)2", "what": "The cross section and rate for the ionisation of diamidooxomolybdenum by electrons, with its polarisability, in the gas", "formula": "H4MoN2O", "ligands": {"NH2": "amido"}, "about": "Each species is calculated as one molecule in vacuum, in its lowest form found. Molecules are chosen to fill series, and some have never been made.", "series": ["The ions of MO(NH2)2, in the gas", "The ions of Mo(O)X2, in the gas", "The ions of MoOₙ(NH2)2, in the gas", "The ions of MoO(NH2)ₙ, in the gas"], "method": {"structure": "The lowest form found of the neutral, a singlet, from starts that the learned potential OrbMol-v2 proposed. It was relaxed in ωB97X-D3(BJ), in PySCF.", "cross_section": "The binary-encounter-Bethe (BEB) model of Kim and Rudd (Phys. Rev. A 50, 3954), a formula with no fitted constant, on the binding and kinetic energies of Hartree–Fock orbitals from PySCF 2.15.1. Those are in def2-TZVP. The level with the largest share (98%) of the orbital that ωB97X-D3(BJ)'s ion lacks is moved to ωB97M-V's vertical ionisation energy, as is any that lies above that, and the others keep Hartree–Fock's energies, which are often too deep. The rates depend strongly on those levels, so they're rougher than the peak. It's the total over all the ions that a collision gives, but leaves out excitation followed by autoionisation. Orbitals of like energies are listed together. Atoms beyond Ne have that basis uncontracted, and SBKJC core potentials, after Huo and Kim (Chem. Phys. Lett. 319, 576). Ionisation from those cores is left out.", "on_G₀W₀'s_levels": "The same sum, on ωB97X-D3(BJ)'s orbitals in that basis, with their binding energies from PySCF's G₀W₀ (density-fitted, by analytic continuation), and with no level moved. Each estimates a band of the photoelectron spectrum, without spin–orbit coupling, though beyond about 20 eV a real band often breaks up into satellites. Levels that DFT puts deeper than 40 eV only keep DFT's energies, and are marked so. A level's make-up is Löwdin's, in the free atoms' orbitals.", "dipole_and_polarisability": "ωB97M-V without its VV10 term, in PySCF, with all electrons in x2c-TZVPPall and diffuse functions. The polarisability is the electronic part alone, from the dipole in small static fields."}, "checks_against_measurements": ["On 1 measured peak cross section of a transition metal's compound, BEB on Hartree–Fock's levels is off by 0.30 Å² (2.0%), but that is too few to judge. BEB on G₀W₀'s levels is off by 9.7%.", "The rates, and the cross sections away from the peak, aren't checked.", "On 23 measured first photoelectron bands of transition metals' compounds (mostly closed shells), G₀W₀ is off by a mean of 0.25 eV (2.6%) and at most 0.7 eV, which passes the limit of 5% that was set beforehand. Their deeper levels aren't checked.", "On 16 measured polarisabilities (of hydrides, halides, three metallocenes and OsO4), ωB97M-V is off by a mean of 0.31 Å³ (3.6%), which passes the limit of 6% that was set beforehand, as do its trends. It had no case like this one, so this counts as unchecked."], "doubts": ["Some of these results are doubtful; see the notes after them."], "vertical_ionisation_energy_eV": {"ωB97M-V": 7.18, "PBE0-D3(BJ)": 6.9, "r²SCAN-D4": 6.71, "B2GP-PLYP-D3(BJ)": 6.9, "CCSD(T)": 7.0}, "Hartree–Fock_orbitals_[binding_eV,kinetic_eV,electrons]": [[8.8, 44.8, 2, "moved to the ionisation energy"], [11.3, 39.2, 2], [11.9, 38.7, 2], [13.1, 55.3, 2], [13.9, 53.7, 2], [14.6, 65.9, 2], [16.2, 45.8, 4], [18.2, 35.7, 4], [30.6, 51.5, 4], [33.0, 82.3, 2], [52.0, 50.5, 4], [53.4, 49.5, 2], [83.8, 33.0, 2], [423.4, 601.9, 4], [559.5, 794.6, 2]], "BEB_cross_section_Å²": {"8 eV": 0.188, "10 eV": 0.657, "12 eV": 1.13, "15 eV": 2.26, "20 eV": 4.49, "30 eV": 7.76, "50 eV": 10.5, "70 eV": 11.3, "100 eV": 11.2, "200 eV": 9.18, "500 eV": 5.55, "1000 eV": 3.4}, "its_peak": {"eV": 80, "Å²": 11.4}, "BEB_rate_coefficient_for_Maxwellian_electrons_m³_per_s": {"kT = 2 eV": {"value": 7.4e-16, "with_the_methods'_highest_and_lowest_ionisation_energies": [7.4e-16, 9.9e-16]}, "kT = 3 eV": {"value": 3.9e-15, "with_the_methods'_highest_and_lowest_ionisation_energies": [3.9e-15, 4.7e-15]}, "kT = 5 eV": {"value": 1.9e-14, "with_the_methods'_highest_and_lowest_ionisation_energies": [1.9e-14, 2.1e-14]}, "kT = 10 eV": {"value": 8.3e-14, "with_the_methods'_highest_and_lowest_ionisation_energies": [8.3e-14, 8.8e-14]}}, "on_G₀W₀'s_levels": {"G₀W₀_levels_[binding_eV,kinetic_eV,electrons,make-up]": [[7.0, 41.3, 2, "68% Mo 4d, 21% Mo 5s"], [10.3, 41.1, 2, "90% N 2p"], [11.0, 40.6, 2, "75% N 2p, 25% Mo 4d"], [11.8, 57.1, 2, "63% O 2p, 27% N 2p"], [12.7, 55.7, 2, "69% O 2p, 28% Mo 4d"], [12.9, 67.5, 2, "67% O 2p, 20% Mo 4d"], [14.5, 47.0, 4, "57% N 2p, 20% Mo 4d"], [17.0, 36.6, 4, "62% N 2p, 29% H 1s"], [26.5, 52.6, 4, "61% N 2s, 29% H 1s"], [27.5, 83.7, 2, "79% O 2s"], [45.9, 50.3, 4, "98% Mo 4p", "DFT's"], [47.3, 49.4, 2, "92% Mo 4p", "DFT's"], [73.4, 33.2, 2, "96% Mo 4s", "DFT's"], [392.3, 601.4, 4, "100% N 1s", "DFT's"], [523.3, 793.8, 2, "100% O 1s", "DFT's"]], "BEB_cross_section_Å²": {"8 eV": 0.258, "10 eV": 0.778, "12 eV": 1.5, "15 eV": 3.06, "20 eV": 5.76, "30 eV": 9.37, "50 eV": 12.3, "70 eV": 13.0, "100 eV": 12.8, "200 eV": 10.4, "500 eV": 6.21, "1000 eV": 3.79}, "its_peak": {"eV": 76, "Å²": 13.1}, "BEB_rate_coefficient_for_Maxwellian_electrons_m³_per_s": {"kT = 2 eV": 9.6e-16, "kT = 3 eV": 5e-15, "kT = 5 eV": 2.4e-14, "kT = 10 eV": 1e-13}, "agreement": "Its first level, at 7.00 eV, is 2% below ωB97M-V's vertical ionisation energy without its spin–orbit shift. Its peak is 15% above that on Hartree–Fock's levels, and its rate at kT = 3 eV is 30% above theirs."}, "in_ωB97M-V": {"dipole_moment_D": 3.24, "mean_polarisability_Å³": 9.97}, "atoms_in_ωB97X-D3(BJ)_Å": "Mo 0.000 0.000 0.000; O 0.226 1.226 1.081; N 0.649 0.279 -1.793; H 0.609 -0.340 -2.590; H 1.109 1.141 -2.057; N -0.890 -1.586 0.638; H -1.206 -1.664 1.597; H -1.119 -2.433 0.137", "notes_on_the_results": {"doubts": ["The methods disagree on the spin of MoO(NH2)2: the triplet is lower in PBE0-D3(BJ) and r²SCAN-D4, by up to 0.11 eV. The relaxed MoO(NH2)2 is taken as the singlet in every method."]}, "run_times": ["ωB97X-D3(BJ) relaxations of a neutral species, with its vibrations, and its single points in four functionals and with spin–orbit coupling, and its ions at that structure, its Hartree–Fock orbitals and its dipole in small fields, in PySCF (8 atoms): 1,024 s on 4 vCPUs (Intel Xeon).", "a repeat of a neutral's Hartree–Fock orbitals, in PySCF (8 atoms): 10 s on 16 vCPUs (Intel Xeon).", "ωB97X-D3(BJ) single points of a neutral and its cation, with the neutral's Hartree–Fock orbitals and G0W0 levels, in PySCF (8 atoms): 41 s on 4 vCPUs (Intel Xeon)."]}